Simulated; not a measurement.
{"formula": "Y2MoO3(SeO3)3", "space_group": "P-1", "property": "point defect", "of": {"defect": "Mo on Y's site", "site": ["Y", "2i", 0.2027, 0.1825, 0.1686]}, "method": {"name": "HSE06 supercell at one k-point, with the atoms held where r²SCAN left them after a search in PBEsol, and corrected for its size", "program": "VASP 6.6.1, with our DFT code for the band gap and the permittivities, and pydefect 0.10.1 for the correction"}, "notes": ["Where Mo has a partly filled d or f shell, its levels are less sure, since its structures and spins come from semilocal functionals, and a hybrid too can misplace such a shell.", "Each charge's spin was chosen at a k-point that splits degenerate levels, and in PBEsol unless another came close there, so a higher one may be the true one. Only the nearest neighbours are listed, so longer bonds may be left out.", "The remaining notes are on the crystal's structure and ground state.", "In a wide-gap oxide of Ti, V, Nb, Ta, Mo or W, the gap in r²SCAN is typically 0 to 15% below the measured edge of absorption, by our tests."], "caution": "Some of these results are doubtful; see the notes after them.", "values": {"host_band_gap_eV": 4.18, "stable_charges": [3, 2, 1, 0, -1, -2], "transition_levels": [{"charges": "+3/+2", "above_valence_band_eV": 0.88, "below_conduction_band_eV": 3.3}, {"charges": "+2/+1", "above_valence_band_eV": 1.18, "below_conduction_band_eV": 3.0}, {"charges": "+1/0", "above_valence_band_eV": 3.1, "below_conduction_band_eV": 1.09}, {"charges": "0/-1", "above_valence_band_eV": 3.32, "below_conduction_band_eV": 0.86}, {"charges": "-1/-2", "above_valence_band_eV": 3.85, "below_conduction_band_eV": 0.33}]}, "structure": {"cell": {"a": 6.513, "b": 7.086, "c": 10.783, "alpha": 84.84, "beta": 73.19, "gamma": 86.46}, "sites": [["Y", "2i", 0.2027, 0.1825, 0.1686], ["Y", "2i", 0.2676, 0.3608, 0.4909], ["Mo", "2i", 0.2782, 0.1077, 0.7946], ["Se", "2i", 0.2026, 0.6604, 0.2167], ["Se", "2i", 0.2123, 0.8599, 0.5064], ["Se", "2i", 0.3424, 0.6368, 0.8578], ["O", "2i", 0.0402, 0.1916, 0.393], ["O", "2i", 0.0593, 0.8723, 0.1959], ["O", "2i", 0.0816, 0.6001, 0.3816], ["O", "2i", 0.1, 0.4996, 0.149], ["O", "2i", 0.1775, 0.8287, 0.8208], ["O", "2i", 0.2133, 0.1665, 0.9549], ["O", "2i", 0.2817, 0.0381, 0.5831], ["O", "2i", 0.3062, 0.3255, 0.7011], ["O", "2i", 0.3585, 0.662, 0.5403], ["O", "2i", 0.4269, 0.3453, 0.2706], ["O", "2i", 0.4499, 0.7282, 0.9617], ["O", "2i", 0.4533, 0.9752, 0.2323]], "relaxed_in": "r²SCAN", "starting_structure": "a measured one from the Crystallography Open Database"}, "ground_state": {"method": "r²SCAN", "program": "our DFT code", "energy_above_hull_meV_per_atom": 0, "magnetic_order": "none"}, "notes_on_the_results": {"notes": ["Charges from +3 to −3 were calculated, in a supercell of 108 atoms whose images lie 9.9 Å apart. There, at one mean-value k-point, away from Γ, VASP relaxed 31 defect structures with PBEsol, and then, with r²SCAN, the best at each charge that the defect held. A relaxation stops, often at its first step in the second functional, once it is predicted to gain under 4 meV more in the first or 8 meV in the second, and that gain is counted. One that runs out of steps may have up to 50 meV left. The size correction (after Kumagai and Oba) uses a static permittivity of 9.2 to 13.0 by axis. Of two sites it is on the one that is lowest at a charge of +3, by 0.12 eV in PBEsol. Its other charges were started only there, and on another site its levels may differ.", "VASP then ran HSE06 on six of the defect's structures and on the perfect cell, with the atoms held. Those are the states that were stable in r²SCAN or might become so, with any other spin that lay lowest in PBEsol but that neither of the two could hold, and the hybrid hasn't tested any other charge. The valence-band top is the perfect cell's highest level, moved by r²SCAN's step from its k-point to the true top, and the gap of 4.2 eV is HSE06's by our DFT code.", "As the Fermi level rises through the gap, the defect's charge goes from +3 to +2, then +1, then 0, then −1, then −2. (+3/+2) lies 0.88 eV above the valence-band top and 3.30 eV below the conduction-band bottom. (+2/+1) lies 1.18 eV above the valence-band top and 3.00 eV below the conduction-band bottom. (+1/0) lies 3.10 eV above the valence-band top and 1.09 eV below the conduction-band bottom. (0/−1) lies 3.32 eV above the valence-band top and 0.86 eV below the conduction-band bottom. (−1/−2) lies 3.85 eV above the valence-band top and 0.33 eV below the conduction-band bottom.", "Counting from the valence-band top, the study from r²SCAN's energies, in the same gap, has (+3/+2) at 1.13 eV; (+2/+1) at 1.44 eV; (+1/0) at 2.87 eV; (0/−1) at 3.29 eV; (−1/−2) at 4.01 eV.", "At a charge of +3, it has 7 O at 1.85 to 2.32 Å, where Y had 8 O at 2.30 to 2.46 Å (of which 1 O is now 2.67 Å away). At a charge of +2, with one unpaired electron and 83% of the atoms' spin on one Mo, it has 7 O at 1.96 to 2.29 Å, where Y had 8 O at 2.30 to 2.46 Å (of which 1 O is now 2.89 Å away). At a charge of +1, with two unpaired electrons and 88% of the atoms' spin on one Mo, it has 7 O at 2.06 to 2.25 Å, where Y had 8 O at 2.30 to 2.46 Å (of which 1 O is now 2.88 Å away). At a charge of 0, with one unpaired electron and 75% of the atoms' spin on one Mo, it has 7 O at 1.68 to 2.26 Å, where Y had 8 O at 2.30 to 2.46 Å (of which 1 O is now 2.84 Å away), and lies 0.3 Å off the site, and one O atom has moved 0.9 Å towards the defect's site. At a charge of −1, it has 6 O at 1.66 to 2.24 Å, where Y had 8 O at 2.30 to 2.46 Å (of which 2 O are now 2.72 to 2.91 Å away), and lies 0.3 Å off the site, and one O atom has moved 1.0 Å towards the defect's site.", "At a charge of 0, HSE06 leaves a force of 1.5 eV/Å, net of any in the perfect cell, on an atom, so that state might gain up to some tenths of an eV by relaxing.", "The charge 0 is stable by only 0.11 eV, which is within this method's error, so it may not be stable at all. In the study in r²SCAN, the last electron at a charge of −2 is bound hardly more deeply, if at all, than one that traps itself in the perfect crystal, which gains 0.72 eV with its self-interaction avoided. So it may belong or pass to the host, and that charge may not be stable. In such a compound of Mo, HSE06's gap may be too wide as well as too narrow, and the levels' depths err with it."], "on_the_method": {"known_error": "This sort of defect wasn't checked systematically, but donors' levels deeper than 0.1 eV were 0.3 eV from measured ones on average, and anion vacancies' 0.5 eV."}}, "run_times": {"this_property": ["Our DFT code, r²SCAN single point (36 atoms, 24 k-points): 10 s on 16 vCPUs (AMD EPYC).", "Our DFT code, HSE06 single point with band energies (36 atoms, 12 k-points, bands at 3 k-points): 4.8 min on 16 vCPUs (AMD EPYC).", "Our DFT code, r²SCAN single point with band energies (36 atoms, 48 k-points, bands at 4 k-points): 17 s on 16 vCPUs (AMD EPYC).", "Our DFT code, r²SCAN DFPT Γ-point phonons, permittivity and Born charges with their ground state (36 atoms, 24 k-points, further k-points of its own for the field's response): 2.1 min on 16 vCPUs (AMD EPYC).", "pydefect, finite-size charge corrections, 38 runs: 2 to 3 s each on 4 vCPUs (AMD EPYC), summing to 97 s.", "Its runs, timed or not, include those on the perfect crystal, and the semilocal search for the defect's structures."]}}